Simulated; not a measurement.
{"reaction": "Zn(NMe2) → Zn + NMe2", "what": "Loss of NMe2 from (dimethylamido)zinc as a radical, in the gas", "ligands": {"NMe2": "dimethylamido"}, "about": "Each species is calculated as one uncharged molecule in vacuum, in its lowest form found, whatever its form in a real solid, liquid or vapour. Molecules are chosen to fill series, and some have never been made.", "series": ["Loss of NMe2 from M(NMe2) as a radical, in the gas", "Loss of X from ZnX as a radical, in the gas"], "method": {"program": "The DFT code, in Gaussian basis sets, with all electrons and scalar relativity (X2C).", "structures": "Shapes, conformers and spins were searched with the learned potential OrbMol-v2. The lowest few of each spin were then relaxed in PBE0-D3(BJ), which also gave the harmonic vibrations. That used x2c-TZVPPall on C and H, and the energies' basis on other atoms.", "energies": "Single points on those structures, each with a search for lower electronic states, in x2c-TZVPPall (quadruple zeta from K on) with added diffuse functions, and with no counterpoise correction. Open shells are unrestricted, and so is a singlet where that lowers it. Each species has the spin that is lowest in ωB97M-V, which is the main method. ωB97M(2) is a double hybrid.", "CCSD(T)": "On restricted Hartree–Fock orbitals, in x2c-TZVPPall, plus MP2's change on going to x2c-QZVPPall with added diffuse functions. Hf to Hg instead have cc-pwCVTZ-PP and cc-pwCVQZ-PP, with core potentials. The valence is correlated, with any shells just under it, and the rest is frozen. It isn't extrapolated to a complete basis.", "thermal_terms": "An ideal gas at 1 bar, of rigid rotors with PBE0-D3(BJ)'s unscaled harmonic vibrations. The entropy of modes under about 100 cm⁻¹ is damped by Grimme's formula. Only one conformer counts, so entropies and free energies of floppy molecules are rough. All the methods share these terms, and the spin–orbit shift.", "charges_and_bond_orders": "Intrinsic charges and spin populations come from the DFT code's own form of intrinsic atomic orbitals, and bond orders are Wiberg–Mayer indices in similar orbitals.", "spin_orbit_coupling": "Only degenerate radicals' first-order lowering is counted, from their PBE0 orbitals, or for a free atom from the DFT code's built-in PBE atom."}, "check_against_measurements": "This reaction counts as unchecked, as the check had too few cases like it. On 36 measured main-group bond enthalpies (nearly all to H, halogens or alkyls, and none of them to Ga or In), ωB97M-V is off by a mean of 10 kJ/mol (3.1%), and passes the marks that were set beforehand.", "check_of_the_search": "Of 139 random reactions that were searched again, with 2.5 times the effort and other random starts, 0 of 263 species and 2 of 32 saddles came out over 4 kJ/mol lower. The largest fall in a barrier was 41 kJ/mol (13%). The reaction enthalpies moved by a mean of 0.1 kJ/mol (0.04%). That leaves out 1 whose repeat hadn't ended.", "products_less_reactants": {"enthalpy_at_298_K_kJ_per_mol": {"ωB97M-V": 36.3, "PBE0-D3(BJ)": 42.5, "r²SCAN-D4": 50.5, "ωB97M(2)": 48.8, "CCSD(T)": 49.9}, "agreement": "The 5 values agree on its sign. They span 14 kJ/mol, or 39% of ωB97M-V's.", "its_parts_kJ_per_mol": {"ωB97M-V electronic energy": 41.0, "spin–orbit shift": 0.0, "PBE0-D3(BJ) zero-point energy": -8.0, "heating to 298 K": 3.3}, "PBE0-D3(BJ)_entropy_at_298_K_J_per_mol_K": 114, "ωB97M-V_Gibbs_energy_at_1_bar_kJ_per_mol": {"298 K": 2, "500 K": -20, "700 K": -42}, "D3(BJ)_dispersion's_part_of_PBE0's_value_kJ_per_mol": 6.2}, "the_broken_bond_in_PBE0-D3(BJ)": {"ligand": "NMe2", "distances_Å": {"Zn–N": 1.901}, "bond_order": 0.55, "relaxed_force_constant_N_per_m": 124, "ligand's_intrinsic_charge_e": -0.63, "ligand's_Bader_charge_e": -0.44, "electronic_energy_to_part_the_unrelaxed_fragments_kJ_per_mol": 48, "their_relaxation_afterwards_kJ_per_mol": {"the rest": 0, "the ligand": -2}}, "ceilings_on_the_rate": {"method": "A rough ceiling, as no path was searched: the equilibrium constant, times the rate at which the two products would rejoin if every collision of hard spheres 5 Å across did so, and at most kT/h. A barrier to rejoining, a change of spin or the need to line up makes the real rate lower, perhaps by powers of ten. It's the forward rate alone, in the high-pressure limit, so a small molecule at a reactor's pressure can be far slower, and a surface far faster. The rates aren't checked against measurements, and an error of 10 kJ/mol changes one 8-fold at 300 °C. The methods share their entropies, whose error can be tenfold too, and isn't in the spread.", "200 °C": {"log10_of_the_rate_per_s": {"ωB97M-V": 11.7, "PBE0-D3(BJ)": 11.1, "r²SCAN-D4": 10.2, "ωB97M(2)": 10.4, "CCSD(T)": 10.2}, "spread_across_methods_in_powers_of_ten": 1.6, "in_ωB97M-V": {"set_by": "the products' parting", "ΔH_kJ_per_mol": 36, "log10_of_the_prefactor_of_exp(−ΔH/RT)_per_s": 15.8}}, "300 °C": {"log10_of_the_rate_per_s": {"ωB97M-V": 12.4, "PBE0-D3(BJ)": 11.8, "r²SCAN-D4": 11.1, "ωB97M(2)": 11.2, "CCSD(T)": 11.1}, "spread_across_methods_in_powers_of_ten": 1.3, "in_ωB97M-V": {"set_by": "the products' parting", "ΔH_kJ_per_mol": 36, "log10_of_the_prefactor_of_exp(−ΔH/RT)_per_s": 15.7}}, "400 °C": {"log10_of_the_rate_per_s": {"ωB97M-V": 12.8, "PBE0-D3(BJ)": 12.3, "r²SCAN-D4": 11.7, "ωB97M(2)": 11.9, "CCSD(T)": 11.8}, "spread_across_methods_in_powers_of_ten": 1.1, "in_ωB97M-V": {"set_by": "the products' parting", "ΔH_kJ_per_mol": 36, "log10_of_the_prefactor_of_exp(−ΔH/RT)_per_s": 15.6}}}, "species": [{"species": "Zn(NMe2)", "name": "(dimethylamido)zinc", "formula": "C2H6NZn", "spin": "doublet", "⟨S²⟩_in_ωB97M-V": 0.757, "starts_relaxed": {"by the learned potential": 16, "by DFT, until clearly higher": 1}, "in_PBE0-D3(BJ)": {"bonds_to_the_centre": [{"ligand": "NMe2", "count": 1, "distances_Å": {"Zn–N": 1.901}, "bond_order": 0.55, "relaxed_force_constant_N_per_m": 124, "ligand's_intrinsic_charge_e": -0.63}], "centre's_charge_e": {"intrinsic": 0.63, "Bader": 0.44}, "centre's_intrinsic_spin_population": 0.62, "dipole_moment_D": 0.4, "highest_filled_level_eV": -5.56, "orbital_gap_eV": 2.89, "zero_point_energy_kJ_per_mol": 210.8, "entropy_at_298_K_J_per_mol_K": 327, "strongest_harmonic_infrared_bands_[cm⁻¹,km/mol]": [[1134, 40], [1213, 32], [2951, 270], [2992, 95], [3089, 51]], "atoms_Å": "Zn 0.000 0.000 0.000; C -0.629 2.073 -1.880; N -0.635 1.727 -0.480; C -1.836 2.188 0.172; H -1.502 1.699 -2.439; H -0.629 3.167 -1.989; H 0.272 1.698 -2.372; H -1.877 3.286 0.138; H -1.845 1.897 1.226; H -2.767 1.821 -0.289"}}, {"species": "Zn", "name": "zinc atom", "formula": "Zn", "spin": "singlet", "spins_tried": ["singlet", "triplet"], "in_PBE0-D3(BJ)": {"dipole_moment_D": 0.0, "highest_filled_level_eV": -6.69, "orbital_gap_eV": 6.14, "zero_point_energy_kJ_per_mol": 0.0, "entropy_at_298_K_J_per_mol_K": 161, "atoms_Å": "Zn 0.000 0.000 0.000"}}, {"species": "NMe2", "name": "dimethylaminyl radical", "formula": "C2H6N", "smiles": "C[N]C", "spin": "doublet", "⟨S²⟩_in_ωB97M-V": 0.754}], "run_times": ["search over shapes, conformers and spins, with the learned potential OrbMol-v2, 2 runs (9 to 10 atoms): 11 to 22 s each on 4 vCPUs (AMD EPYC).", "PBE0-D3(BJ) relaxations and vibrations, in the DFT code, 3 runs (1 to 10 atoms): 7 to 153 s each on 4 vCPUs (AMD EPYC).", "single points in four functionals, with PBE0's charges and bond orders, in the DFT code, 3 runs (1 to 10 atoms): 11 to 119 s each on 4 vCPUs (AMD EPYC).", "CCSD(T) in a triple-zeta basis, and MP2 in a quadruple-zeta one, in the DFT code, 2 runs (9 to 10 atoms): 28 to 330 s each on 8 vCPUs (AMD EPYC).", "CCSD(T) in a triple-zeta basis, and MP2 in a quadruple-zeta one, in the DFT code (1 atoms): 3 s on 4 vCPUs (AMD EPYC).", "PBE0-D3(BJ) single points of the two unrelaxed fragments, in the DFT code (1 atoms): 5 s on 4 vCPUs (AMD EPYC)."]}